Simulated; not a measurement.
{"formula": "ZrSi2", "space_group": "Cmcm", "property": "dilute substitutional solute", "of": {"solute": "P"}, "method": {"name": "r²SCAN supercell, relaxed in a fixed cell and corrected for its strain", "program": "dft", "known_error": "In pure non-magnetic metals, plain r²SCAN missed 22 measured heats of solution by 0.13 eV on average and up to 0.5, 32 changes of volume by 0.6 Å³ and up to 3.8, with transition metals' the worst, and 18 bindings with a vacancy by 0.07 eV and up to 0.2, and all three heats at saturation were 0.3 to 0.7 eV too high; no compound was checked."}, "notes": ["One atom of P took the place of one of Si or Zr in a supercell of 54 atoms that repeats every 9.3 Å, and the atoms were relaxed in the fixed cell. Each of three unlike sites was calculated.", "No site between the atoms was calculated. Each relaxation kept its starting symmetry, so a lower form with less would have been missed. Zero-point motion and the entropy of vibrations are left out.", "An element's sites are numbered in the order in which the structure lists them."], "structure": {"cell": {"a": 3.687, "b": 14.87, "c": 3.666}, "sites": [["Zr", "4c", 0, 0.1059, 0.25], ["Si", "4c", 0, 0.4483, 0.25], ["Si", "4c", 0, 0.7497, 0.25]], "relaxed_in": "r²SCAN", "starting_structure": "a measured one from the Crystallography Open Database"}, "values": {"replaces": "Si", "site": ["Si", "4c", 0, 0.4483, 0.25], "heat_of_solution_from_its_element_eV": -0.13, "chemical_potential_of_the_replaced_atom_for_that_heat_from_its_element_eV": -0.01, "heat_of_solution_at_saturation_eV": 1.02, "change_of_volume_Å3_per_solute_atom": -1.3}, "ground_state": {"method": "r²SCAN", "program": "dft", "energy_above_hull_meV_per_atom": 0, "magnetic_order": "none"}, "notes_on_the_results": {"notes": ["Its heat of solution on Si1 is −0.13 eV, counted from black P (space group Cmce; measured enthalpies usually start from red P or else from white P, which lies higher), so dissolving it gives off heat. That is for the growth of the host that favours the solute most, with a chemical potential, counted from the element at 0 K, of −0.01 eV for Si, in equilibrium with solid ZrSi from the Materials Project. It would be −0.11 eV on Si2 and 2.32 eV on Zr, in the growth that favours each. At saturation the heat on Si1 is 1.02 eV, with chemical potentials, counted from the elements at 0 K, of −1.14 eV for P and 0.00 eV for Si, in equilibrium with elemental Si and solid ZrP from the Materials Project. The higher that is, the less dissolves.", "Relaxing moves the nearest atoms: 2 Si by 0.05 Å outwards on average; 4 Zr by 0.04 Å inwards on average. By the cell's stress and the host's bulk modulus, each atom of P would shrink the crystal by 1.3 Å³, or 8% of a mean atom's volume. No moment was put on the solute."]}, "run_times": {"this_property": ["Choice of a supercell: 2 s on 16 vCPUs (Intel Xeon).", "r²SCAN single point, 3 runs (6 atoms, 1,728 k-points): 17 to 21 s each on 4 vCPUs (AMD EPYC), summing to 55 s.", "r²SCAN single point, 6 runs (54 atoms): from 29 s (16 k-points, spin-polarised) to 90 s (192 k-points) on 16 vCPUs (AMD EPYC), summing to 5.7 min.", "r²SCAN relaxation in a fixed cell, 6 runs (54 atoms, 16 k-points): from 19 s (4 steps) to 28 s (7 steps) on 16 vCPUs (AMD EPYC), summing to 2.3 min.", "Together these used 2.2 vCPU-hours.", "Its runs, timed or not, include those on the perfect crystal, but not any shared ones behind its elements' energies and its competing phases."]}}